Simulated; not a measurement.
{"formula": "BaPt4As6", "space_group": "C2/c", "property": "Seebeck coefficient against doping and temperature", "of": {"carriers": "electrons"}, "method": {"name": "Boltzmann equation at a constant relaxation time, on HSE06's bands with spin–orbit coupling, as our own script fitted them to its levels and r²SCAN's", "program": "The DFT code and BoltzTraP2 26.3.1", "known_error": "In our tests on 16 doped crystals with gaps under 1 eV in r²SCAN, it missed 66 measured coefficients by 20 μV/K in the median, and nine in ten by under 70. Our checks add no k-points between the lines that a note describes, so a value can occasionally be off by several times what they show, above all where many bands cross near an edge, as in a supercell."}, "notes": ["Each mass is that of one parabolic band with as many electrons and the same conductivity or Seebeck coefficient. Those are of the electrons alone, and count the undoped crystal's own among them.", "The values without an axis are for grains of all orientations side by side. In so low a symmetry the axes are the conductivity's principal ones, which are found anew at each doping and temperature.", "While one sign of carrier conducts, the coefficient depends on how the relaxation time changes with energy, and not on its length. The second set of values has scattering in proportion to the density of states, which in doped crystals missed measurements by more, nearly always falling short, and sometimes had the wrong sign.", "The highest power factor is sought among the dopings of 10¹⁷ to 10²¹ per cm³ that give the coefficient the carriers' own sign, and leave the Fermi level within 0.5 eV of the gap.", "Doping only moves the Fermi level in the static crystal's bands, which is crude at 10²¹ per cm³. Phonon drag and polarons are left out, and whether the crystal can be so doped or so heated isn't calculated."], "caution": "Some of these results are doubtful; see the notes after them.", "values": {"net_doping_per_cm3": [1e+18, 1e+19, 1e+20, 1e+21], "seebeck_coefficient_microvolt_per_K": {"300 K": [-402, -212, -70, -25], "600 K": [-490, -301, -129, -46], "900 K": [-227, -345, -177, -65]}, "seebeck_coefficient_with_scattering_by_density_of_states_microvolt_per_K": {"300 K": [-350, -164, -40, 21], "600 K": [-437, -246, -80, 31], "900 K": [-324, -289, -113, 24]}, "seebeck_coefficient_by_axis_microvolt_per_K": {"best conducting": {"300 K": [-398, -209, -67, -28], "600 K": [-489, -296, -125, -48], "900 K": [-354, -347, -173, -65]}, "second": {"300 K": [null, null, -72, -22], "600 K": [-488, -304, -131, -43], "900 K": [-128, -340, -178, -64]}, "third": {"300 K": [-411, -221, -78, -20], "600 K": [-495, -313, -138, -43], "900 K": [-88, -344, -184, -68]}}, "conductivity_over_relaxation_time_1e18_per_ohm_m_s": {"300 K": [0.1, 0.99, 8.9, 53], "600 K": [0.093, 0.92, 8.4, 50], "900 K": [0.21, 0.85, 7.7, 46]}, "conductivity_over_relaxation_time_by_axis_1e18_per_ohm_m_s": {"best conducting": {"300 K": [0.18, 1.7, 15, 86], "600 K": [0.16, 1.5, 14, 81], "900 K": [0.31, 1.4, 13, 74]}, "second": {"300 K": [null, null, 6.9, 42], "600 K": [0.072, 0.71, 6.6, 39], "900 K": [0.19, 0.67, 6.0, 36]}, "third": {"300 K": [0.05, 0.5, 5.0, 30], "600 K": [0.05, 0.49, 4.9, 29], "900 K": [0.14, 0.49, 4.5, 28]}}, "undoped_seebeck_coefficient_microvolt_per_K": {"300 K": null, "600 K": null, "900 K": -83}, "undoped_seebeck_coefficient_with_scattering_by_density_of_states_microvolt_per_K": {"300 K": -406, "600 K": -305, "900 K": -263}, "undoped_seebeck_coefficient_by_axis_microvolt_per_K": {"best conducting": {"300 K": -653, "600 K": -360, "900 K": -265}, "second": {"300 K": null, "600 K": null, "900 K": null}, "third": {"300 K": null, "600 K": 166, "900 K": 80}}, "undoped_conductivity_over_relaxation_time_1e18_per_ohm_m_s": {"300 K": 8.5e-06, "600 K": 0.012, "900 K": 0.19}, "undoped_conductivity_over_relaxation_time_by_axis_1e18_per_ohm_m_s": {"best conducting": {"300 K": 1.1e-05, "600 K": 0.016, "900 K": 0.24}, "second": {"300 K": 8e-06, "600 K": 0.012, "900 K": 0.17}, "third": {"300 K": 6.2e-06, "600 K": 0.0093, "900 K": 0.14}}, "undoped_carriers_of_each_sign_per_cm3": {"300 K": 48000000000000.0, "600 K": 7.8e+16, "900 K": 1.4e+18}, "fermi_level_above_the_conduction_band_bottom_eV": {"300 K": [-0.06, 0.01, 0.14, 0.49], "600 K": [-0.17, -0.04, 0.12, 0.47], "900 K": [-0.26, -0.12, 0.09, 0.44]}, "conductivity_mass_in_electron_masses": {"300 K": [0.28, 0.28, 0.32, 0.54], "600 K": [0.3, 0.31, 0.33, 0.57], "900 K": [0.34, 0.34, 0.37, 0.61]}, "seebeck_mass_in_electron_masses": {"300 K": [0.49, 0.5, 0.52, 0.83], "600 K": [0.51, 0.51, 0.53, 0.77], "900 K": [0.54, 0.54, 0.56, 0.74]}, "highest_power_factor_over_relaxation_time_1e10_W_per_m_K2_s": {"300 K": 5.2, "600 K": 14, "900 K": 25}, "doping_at_that_power_factor_per_cm3": {"300 K": 3e+19, "600 K": 9e+19, "900 K": 2e+20}, "seebeck_coefficient_at_that_power_factor_microvolt_per_K": {"300 K": -132, "600 K": -138, "900 K": -135}, "gap_of_these_bands_eV": 0.64}, "structure": {"cell": {"a": 8.756, "b": 8.383, "c": 12.067, "beta": 90.7}, "sites": [["Ba", "4e", 0, 0.1029, 0.25], ["Pt", "4a", 0, 0, 0], ["Pt", "4b", 0, 0.5, 0], ["Pt", "8f", 0.2144, 0.2071, 0.7503], ["As", "8f", 0.1143, 0.4787, 0.6916], ["As", "8f", 0.1319, 0.2461, 0.9458], ["As", "8f", 0.2496, 0.3722, 0.4447]], "relaxed_in": "r²SCAN", "starting_structure": "a calculated one from the Materials Project"}, "ground_state": {"method": "r²SCAN", "program": "dft", "energy_above_hull_meV_per_atom": 0, "magnetic_order": "none"}, "notes_on_the_results": {"notes": ["The bands are r²SCAN's, corrected by a fit to HSE06's own levels at 35 k-points. Near the edges the fit misses a point that is left out of it by about 6 meV, on average.", "The bands have a gap of 0.64 eV. HSE06 was made self-consistent on a thin k-mesh, which can widen a narrow gap by about 0.05 eV.", "The sums count the calculated bands' states within 1.2 eV of the band edges, with BoltzTraP2's limit on the Fermi function's argument (fd._FD_XMAX) set to 60. For the second set, our script finds the mean squared velocity at each energy in bins of 0.005 meV, on up to eight randomly shifted k-meshes.", "BoltzTraP2 interpolated the bands from 4,017 k-points that symmetry leaves distinct, and misses further points near the edges by about 1 meV. The crystal's lattice planes lie up to 12.1 Å apart, so each k-point near a band edge was put on a line of 16 across the zone, at right angles to those planes. As a check, the sums were repeated with lines of half as many, and with a Fourier series that is smoother from one line to the next, each time with other random shifts. That changes the given tables of Seebeck coefficients and conductivities by 5% or less, with a coefficient's size taken as at least 86 μV/K and at most 500. Any that it changes by over 5%, or doesn't give, is null, as is an axis's coefficient wherever its conductivity is. So is any mass or power factor that rests on one, or itself changes by over 10%, or whose best doping isn't settled.", "The undoped crystal's own electrons and holes change the coefficient by 10 μV/K or more up to 10¹⁹ per cm³ at 900 K, and the second set's often at heavier doping and lower temperature too. Those values hang on the gap, and on giving electrons and holes the same relaxation time.", "The undoped values hang on the gap, and the coefficient above all on the assumption that electrons and holes have the same relaxation time. At 300 and 600 K they hold only for a perfect crystal, since a real one's defects can outnumber so few carriers.", "The remaining notes are on the crystal's structure and ground state.", "In r²SCAN, a gap as narrow as this crystal's is often half the real one, or less."]}, "run_times": {"this_property": ["r²SCAN+SOC single point with band energies, 14 runs (22 atoms, 48 k-points): from 27 s (bands at 5 k-points) to 86 s (bands at 46 k-points) on 16 vCPUs (AMD EPYC), summing to 14 min.", "Gaussian-process model of a hybrid's correction to the bands, 3 runs: 2 s each on 4 vCPUs (AMD EPYC), summing to 6 s.", "HSE06+SOC single point with band energies, 5 runs (22 atoms, 8 k-points, bands at 6 k-points, light settings): 2.0 to 4.7 min each on 32 vCPUs, summing to 17 min.", "r²SCAN+SOC single point with band energies, 76 runs (22 atoms, 48 k-points): from 65 s (bands at 46 k-points) to 10 min (bands at 47 k-points) on 16 vCPUs (Intel Xeon), summing to 4.1 h.", "BoltzTraP2, band interpolation and Boltzmann transport (22 atoms, 11 bands, 4,017 irreducible k-points): 3.5 min on 16 vCPUs (Intel Xeon).", "BoltzTraP2, band interpolation and Boltzmann transport, 2 runs (22 atoms, 11 bands): 60 s (2,013 irreducible k-points) and 87 s (4,017 irreducible k-points) on 4 vCPUs (AMD EPYC).", "Together these used 80 vCPU-hours."]}}